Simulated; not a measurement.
{"formula": "PdS2", "space_group": "Pbca", "property": "point defect", "of": {"defect": "Pd vacancy"}, "method": {"name": "HSE06 supercell at one k-point, with the atoms held where r²SCAN+rVV10 left them after a search in PBEsol, and corrected for its size", "program": "VASP 6.6.1, with our DFT code for the band gap and the permittivities, and pydefect 0.10.1 for the correction", "known_error": "This sort of defect wasn't checked systematically, but donors' levels deeper than 0.1 eV were 0.3 eV from measured ones on average, and anion vacancies' 0.5 eV; those tests had no host whose gap r²SCAN closes."}, "caution": "Some of these results are doubtful; see the notes after them.", "values": {"host_band_gap_eV": 0.86, "stable_charges": null, "transition_levels": [{"charges": "0/-1", "above_valence_band_eV": null, "below_conduction_band_eV": null}, {"charges": "-1/-2", "above_valence_band_eV": null, "below_conduction_band_eV": null}]}, "structure": {"cell": {"a": 5.479, "b": 5.562, "c": 7.511}, "sites": [["Pd", "4a", 0, 0, 0], ["S", "8c", 0.1049, 0.1104, 0.4175]], "relaxed_in": "r²SCAN+rVV10", "starting_structure": "a measured one from the Crystallography Open Database"}, "ground_state": {"method": "r²SCAN+rVV10", "program": "our DFT code", "energy_above_hull_meV_per_atom": 0, "magnetic_order": "none"}, "notes_on_the_results": {"notes": ["Charges from +2 to −2 were calculated, in a supercell of 48 atoms whose images lie 10.8 Å apart. There, at one mean-value k-point, away from Γ, VASP relaxed twelve defect structures with PBEsol, and then, with r²SCAN+rVV10, the best at each charge that the defect held. A relaxation stops, often at its first step in the second functional, once it is predicted to gain under 4 meV more in the first or 8 meV in the second, and that gain is counted. One that runs out of steps may have up to 50 meV left. The size correction (after Kumagai and Oba) uses a static permittivity of 6.8 to 16.5 by axis. That permittivity may not be converged.", "VASP then ran HSE06 on two of the defect's structures and on the perfect cell, with the atoms held. Those are the states that were stable in r²SCAN or might become so, and the hybrid hasn't tested any other charge. The valence-band top is the perfect cell's highest level, moved by r²SCAN's step from its k-point to the true top, and the gap of 0.9 eV is HSE06's by our DFT code.", "As the Fermi level rises through the gap, the defect's charge seems to go from 0 to −1, then −2. (0/−1) isn't settled: at a charge of 0, a further hole may well be held like the one before it, but this method can't show by how much. (−1/−2) isn't settled: at a charge of −1, no state was found that holds its hole, but with a calculated band mass of 0.69 free-electron masses that would be bound too tightly for a hydrogen-like model. It isn't known whether the defect can turn positive.", "Counting from the valence-band top, the study from r²SCAN+rVV10's energies, in the same gap, has (0/−1) not settled; (−1/−2) not settled. Not all of that study's levels are settled.", "At a charge of −2, its 4 nearest S (at first 2.33 Å away) move by up to 0.2 Å outwards and 0.1 Å inwards.", "In HSE06 some of the charge is in a band at a charge of −1, so that state is left out.", "These further numbers aren't settled. A state at a charge of −1 isn't counted, since some of the charge is in a band. If it is counted, then by HSE06's own states, at −1 and −2, (−1/−2) lies 0.34 eV above the valence-band top. The energy of so spread a hole depends on the cell. At its one k-point, the perfect crystal's highest filled level lies 0.16 eV below the valence-band top, and the hole gains up to 0.14 eV by exchange with itself.", "The study in r²SCAN has these doubts, which the hybrid hasn't tested. Two or more of the vacancy's holes can bond the anions around it in many ways, and the search began from few of those. In our tests on cations' vacancies a wider one lowered some states by over 1 eV, and changed the stable charges of 25 of 38, mostly by adding a positive one low in the gap. So at the charges that hold that many holes the energy may be too high, and a stable charge or a level may be missing or wrong.", "The remaining notes are on the crystal's structure and ground state.", "Learned potentials relaxed some other structures of this formula and put them higher, and DFT didn't calculate them, so one may still be lower.", "In r²SCAN+rVV10, a gap as narrow as this crystal's is often half the real one, or less."]}, "run_times": {"this_property": ["Our DFT code, r²SCAN single point, 2 runs (12 atoms): 6 s (36 k-points) and 14 s (200 k-points) on 4 vCPUs (Intel Xeon).", "Our DFT code, r²SCAN single point with band energies, 3 runs (12 atoms, 96 k-points): from 10 s (bands at 4 k-points) to 24 s (bands at 117 k-points) on 4 vCPUs (Intel Xeon 6975P-C), summing to 47 s.", "Our DFT code, r²SCAN single point with band energies (12 atoms, 96 k-points, bands at 16 k-points): 3 s on one H100 GPU.", "Our DFT code, HSE06 single point with band energies (12 atoms, 64 k-points, bands at 4 k-points): 50 s on 16 vCPUs (AMD EPYC).", "Our DFT code, HSE06 single point (12 atoms, 64 k-points): 26 s on 16 vCPUs (AMD EPYC).", "Our DFT code, r²SCAN DFPT Γ-point phonons, permittivity and Born charges with their ground state (12 atoms, 96 k-points, further k-points of its own for the field's response): 5 s on one H100 GPU.", "pydefect, finite-size charge corrections, 12 runs: 2 to 3 s each on 4 vCPUs (Intel Xeon), summing to 25 s.", "Its runs, timed or not, include those on the perfect crystal, and the semilocal search for the defect's structures."]}}